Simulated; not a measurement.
{"formula": "Ga5As3Se3", "space_group": "Pmm2", "property": "point defect", "of": {"defect": "As on Ga's site", "site": ["Ga", "1a", 0, 0, 0]}, "method": {"name": "HSE06 supercell at one k-point, with the atoms held where r²SCAN+rVV10 left them after a search in PBEsol, and corrected for its size", "program": "VASP 6.6.1, with our DFT code for the band gap and the permittivities, our DFT code for the search for higher spins, and pydefect 0.10.1 for the correction"}, "notes": ["Only the nearest neighbours are listed, so longer bonds may be left out."], "caution": "Some of these results are doubtful; see the notes after them.", "values": {"host_band_gap_eV": 1.47, "stable_charges": [2, 1, 0], "further_charges_may_be_stable": true, "transition_levels": [{"charges": "+2/+1", "above_valence_band_eV": null, "below_conduction_band_eV": null}, {"charges": "+1/0", "above_valence_band_eV": null, "below_conduction_band_eV": null}]}, "structure": {"cell": {"a": 3.932, "b": 11.768, "c": 5.62}, "sites": [["Ga", "1a", 0, 0, 0], ["Ga", "2g", 0, 0.3419, 0.0079], ["Ga", "2h", 0.5, 0.1695, 0.5033], ["As", "1c", 0.5, 0, 0.2541], ["As", "2g", 0, 0.1718, 0.7573], ["Se", "1b", 0, 0.5, 0.7553], ["Se", "2h", 0.5, 0.3454, 0.2768]], "relaxed_in": "r²SCAN+rVV10", "starting_structure": "a calculated one, made by putting other elements into a structure from the Materials Project or the Crystallography Open Database and relaxing it with the learned potential PET-OMat"}, "ground_state": {"method": "r²SCAN+rVV10", "program": "our DFT code", "energy_above_hull_meV_per_atom": 7, "magnetic_order": "none"}, "notes_on_the_results": {"notes": ["Charges from +2 to 0 were calculated, in a supercell of 55 atoms whose images lie 9.7 Å apart. There, at one mean-value k-point, away from Γ, VASP relaxed twelve defect structures with PBEsol, and then, with r²SCAN+rVV10, the best at each charge that the defect held. A relaxation stops, often at its first step in the second functional, once it is predicted to gain under 4 meV more in the first or 8 meV in the second, and that gain is counted. One that runs out of steps may have up to 50 meV left. The size correction (after Kumagai and Oba) uses a static permittivity of 11.1 to 12.8 by axis. Of three sites it is on the one that is lowest at a charge of +2, by 0.21 and 0.47 eV in PBEsol. Its other charges were started only there, and on another site its levels may differ.", "VASP then ran HSE06 on three of the defect's structures and on the perfect cell, with the atoms held. Those are the states that were stable in r²SCAN or might become so, and the hybrid hasn't tested any other charge. The valence-band top is the perfect cell's highest level, moved by r²SCAN's step from its k-point to the true top, and the gap of 1.5 eV is HSE06's by our DFT code.", "A carrier that is widely spread in r²SCAN isn't shown to be localised in the hybrid. In so small a cell its exchange with itself and the size correction then make its level too deep, so that isn't settled.", "The study in r²SCAN doesn't give +2 as a stable charge. In the hybrid, our test of the orbitals doesn't show the last carriers there to be the band's own. They may still lie largely on the host's atoms, so that charge is less sure.", "As the Fermi level rises through the gap, the defect's charge goes from +2 to +1, then 0. (+2/+1) isn't settled, and came out 0.33 eV above the valence-band top and 1.14 eV below the conduction-band bottom. (+1/0) isn't settled, and came out 0.75 eV above the valence-band top and 0.72 eV below the conduction-band bottom. No negative state was found to be stable in the gap.", "At a charge of +2, it has 4 As at 2.45 to 2.48 Å, where Ga had 4 As at 2.43 Å. At a charge of +1, with one unpaired electron and 77% of the atoms' spin on five As, it has 4 As at 2.51 to 2.54 Å, where Ga had 4 As at 2.43 Å. At a charge of 0, it has 4 As at 2.59 Å, where Ga had 4 As at 2.43 Å.", "Where a closed shell's last filled and first empty orbitals lay close in energy and were at least partly localised, our DFT code relaxed it in r²SCAN+rVV10 both without spin and as a triplet. For the charge of +2, where they lay 0.39 eV apart, the triplet puts a hole into the valence band, and so isn't counted as a state of the defect; its total energy is 0.40 eV higher than the closed shell's. Our DFT code then ran HSE06 on both spins, each held at its own structure in r²SCAN+rVV10. In HSE06 the triplet at +2 puts a carrier into a band. At the closed shell's structure instead, the triplet puts a carrier into a band. No state with opposed spins and no net moment was sought.", "No run was made at a negative charge, since the search stops where PBEsol shows no level of the defect's own for more electrons, so such a state isn't ruled out. Not every starting structure settled in the search for a distortion that traps an electron at a charge of +2, so a lower state at a charge of +1 may have been missed.", "The remaining notes are on the crystal's structure and ground state.", "At its size, the gap in r²SCAN+rVV10 is typically 20 to 40% too narrow, by our tests, and can be under half the real one."], "on_the_method": {"known_error": "This sort of defect wasn't checked systematically, but donors' levels deeper than 0.1 eV were 0.3 eV from measured ones on average, and anion vacancies' 0.5 eV."}}, "run_times": {"this_property": ["Our DFT code, r²SCAN single point, 2 runs (11 atoms): 19 s (32 k-points) and 36 s (140 k-points) on 4 vCPUs (AMD EPYC).", "Our DFT code, r²SCAN single point with band energies (11 atoms, 100 k-points, bands at 118 k-points): 21 s on 16 vCPUs (AMD EPYC).", "Our DFT code, r²SCAN single point with band energies (11 atoms, 100 k-points, bands at 26 k-points): 25 s on 4 vCPUs (AMD EPYC).", "Our DFT code, HSE06 single point with band energies (11 atoms, 64 k-points, bands at 1 k-point): 3.2 min on 16 vCPUs (Intel Xeon).", "Our DFT code, r²SCAN single point with band energies (11 atoms, 72 k-points, bands at 4 k-points): 24 s on 4 vCPUs (Intel Xeon).", "Our DFT code, r²SCAN DFPT Γ-point phonons, permittivity and Born charges with their ground state (11 atoms, 100 k-points, further k-points of its own for the field's response): 3.0 min on 16 vCPUs (Intel Xeon).", "pydefect, finite-size charge corrections, 14 runs: 1 to 3 s each on 4 vCPUs, summing to 31 s.", "Our DFT code, r²SCAN+rVV10 relaxation of a supercell's atoms, to compare its spins, 2 runs (55 atoms, 1 k-point): 2.9 min (2 steps) and 13 min (spin-polarised, 5 steps) on 4 vCPUs (Intel Xeon).", "Our DFT code, HSE06 single point of a supercell, to compare its spins, 3 runs (55 atoms, 1 k-point): from 78 s to 4.0 min (spin-polarised) on 4 vCPUs (Intel Xeon), summing to 8.1 min.", "Its runs, timed or not, include those on the perfect crystal, and the semilocal search for the defect's structures."]}}